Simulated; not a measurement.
{"formula": "TlBeSbCl6", "space_group": "P3", "property": "relaxed structure and formation energy", "method": {"name": "r²SCAN+rVV10", "program": "our DFT code", "known_error": "On layered crystals in our tests, it missed measured formation enthalpies by 0.08 eV per atom and volumes by 1.9% on average. Its competing phases and elements may have used any of our builds. Put on one zero, their energies agreed within 0.13 meV per atom in nine of ten, but about one magnetic run in fifty ended in another state."}, "notes": ["The values with spin–orbit coupling rest on a further run, with no atom moved. All the others leave it out. In our tests on six compounds, our DFT code and VASP differed by 0.01 eV per atom on average in the coupling's effect on the formation energy.", "The hull is built from a list of measured and predicted phases of these elements, in the same method. Most of those were relaxed by a learned potential and then loosely by DFT, which in a few left the potential's cell as it was.", "Without spin–orbit coupling, which lowers free atoms of Tl, Pb, Bi and Po, the cohesive energy is too high.", "A label such as Cl1 counts that element's sites, in the structure's order.", "Our list of phases has no other structure of this formula, so none was compared.", "Without spin–orbit coupling, the gap in r²SCAN+rVV10 of a halide of Tl or Pb is typically about 10% too narrow.", "With spin–orbit coupling a gap in r²SCAN+rVV10 is usually too narrow, so it needn't be nearer the real one than the gap without."], "caution": "Some of these results are doubtful; see the notes after them.", "structure": {"cell": {"a": 6.83, "c": 6.111}, "sites": [["Tl", "1a", 0, 0, 0], ["Be", "1b", "1/3", "2/3", 0.4014], ["Sb", "1c", "2/3", "1/3", 0.6593], ["Cl", "3d", 0.111, 0.7634, 0.3984], ["Cl", "3d", 0.4632, 0.0063, 0.8853]], "relaxed_in": "r²SCAN+rVV10", "before_relaxation": {"source": "a calculated one from the Alexandria database", "space_group": "P3", "cell": {"a": 6.994, "c": 7.446}, "sites": [["Tl", "1a", 0, 0, 0], ["Be", "1b", "1/3", "2/3", 0.2618], ["Sb", "1c", "2/3", "1/3", 0.5465], ["Cl", "3d", 0.0538, 0.6596, 0.2572], ["Cl", "3d", 0.3849, 0.0284, 0.7174]]}}, "values": {"formation_energy_eV_per_atom": -1.293, "energy_above_hull_meV_per_atom": 56, "cohesive_energy_eV_per_atom": 3.17, "band_gap_eV": 4.05, "gap_is_direct": false, "least_direct_gap_eV": 4.11, "density_g_per_cm3": 3.69, "volume_Å3_per_atom": 27.43, "magnetic_order": "none", "formation_energy_with_spin_orbit_eV_per_atom": -1.269, "band_gap_with_spin_orbit_eV": 3.86, "least_direct_gap_with_spin_orbit_eV": 3.95, "dimensions_of_bonding": 2, "is_polar": true, "nearest_neighbours_Å": {"Be–Cl": 1.94, "Sb–Cl": 2.39, "Tl–Cl": 3.22}, "neighbours": {"Tl": "9 Cl (6 at 3.22 and 3 at 3.75 Å) [3 more Cl at 4.23 Å]", "Be": "3 Cl at 1.94 Å [BeCl₃ trigonal plane]", "Sb": "3 Cl at 2.39 Å [SbCl₃ trigonal pyramid]", "Cl1": "1 Be at 1.94 Å and 1 Tl at 3.22 Å", "Cl2": "1 Sb at 2.39 Å and 2 Tl at 3.22 and 3.75 Å"}, "lowest_mixture_of_other_formulas": [{"formula": "TlBeCl3", "space_group": "C2/m", "share_of_atoms": 0.556, "formation_energy_eV_per_atom": -1.55, "structure_is_from": "OQMD"}, {"formula": "SbCl3", "space_group": "Pnma", "share_of_atoms": 0.444, "formation_energy_eV_per_atom": -1.099, "structure_is_from": "the Materials Project"}], "energy_above_that_mixture_meV_per_atom": 56}, "notes_on_the_results": {"notes": ["DFT reaches this structure both by itself and after a learned potential has taken the relaxation's first steps. No distortion of lower symmetry was looked for, except any that an order of spins or orbitals brings, so the crystal may be unstable against one.", "The crystal's relaxation moved far from the starting structure.", "Through its 9 Cl, Tl shares edges with 3 Sb, and corners with 6 Tl and 3 Be. Through its 3 Cl, Be shares corners with 3 Tl. Through its 3 Cl, Sb shares edges with 3 Tl.", "The strongest bonds, judged by their lengths, form layers, and the shortest contact between those is Sb–Cl at 3.39 Å.", "The formation energy is relative to hcp Tl, hcp Be, rhombohedral Sb and Cl₂ molecules.", "No moments survive from a start with parallel spins.", "The band gap is indirect, from Γ to a point near k = (0.33, 0.33, 0.11). The least direct gap lies at M. Here k is in the reciprocal axes of the conventional cell."]}, "run_times": {"relaxation_and_ground_state": ["The learned potential PET-MAD, first guess at the structure, which DFT may not use (9 atoms): 12 s on 4 vCPUs (Intel Xeon).", "Our DFT code, r²SCAN+rVV10 single point, 3 runs (9 atoms): from 4 s (36 k-points) to 22 s (36 k-points, spin-polarised) on 4 vCPUs, summing to 47 s.", "Our DFT code, r²SCAN+rVV10 relaxation, 3 runs (9 atoms): from 6 s (4×4×4 k-mesh, 2 steps) to 18 s (4×4×4 k-mesh, 9 steps) on 16 vCPUs (Intel Xeon), summing to 32 s.", "Our DFT code, r²SCAN+rVV10 relaxation, 2 runs (9 atoms): 10 s (36 k-points, 5 steps) and 20 s (18 k-points, 8 steps) on 4 vCPUs.", "Our DFT code, r²SCAN+rVV10 single point with band energies (9 atoms, 4×4×4 k-mesh, bands at 67 k-points): 12 s on 16 vCPUs (Intel Xeon).", "Our DFT code, r²SCAN+rVV10 single point with band energies (9 atoms, 4×4×4 k-mesh, bands at 34 k-points): 9 s on 4 vCPUs (AMD EPYC).", "Our DFT code, r²SCAN+rVV10+SOC single point with band energies, 2 runs (9 atoms, 36 k-points): 10 s (bands at 11 k-points) and 13 s (with a search for the band edges over many further k-points) on 16 vCPUs (Intel Xeon).", "Together these used 24 vCPU-minutes."]}}